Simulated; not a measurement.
{"series": "The residual resistivity of HfN (rock salt) with C on sites of N", "what_changes": "their number", "about": "These values are gathered from the members' own records, and the series may have further members that aren't given here. A pair of members is compared in the methods that have both. The methods disagree on it if two put it in opposite orders, each by more than any stated margin, and it's otherwise too close to tell if one is within that margin. Signs are counted likewise. A percentage is null where the mean size is within the margin. Agreement between methods doesn't show that they're right.", "quantities": [{"quantity": "the residual resistivity, in µΩ·cm", "methods_and_checks": ["The Kubo–Greenwood formula on plane-wave DFT in VASP, with our own extrapolation from an added scattering rate η to none, in three random supercells of about 200 sites, with their atoms at rest after relaxations by a learned potential and then PBEsol. The cells' scatter leaves a value unsure by several per cent or more, in all the methods alike, so close members' order is unsure. We didn't calculate whether a crystal would hold so much disorder. We compared about 680 of our results with about 3 defects for each 100 sites, in PBEsol, with the dilute limit by another method and program, which they needn't match exactly. In hosts with ample carriers, about 530 defects with no spin gave a median of 0.99 times that limit, with four fifths between 0.78 and 1.22 times, and all between 0.3 and 2.5. Another 70 weak scatterers, whose limit is under 5 µΩ·cm, gave 0.8 to 2.3 times, and 34 that were run with spin 0.2 to 1.9. In semimetals and other hosts with few carriers, 46 gave 0.1 to 3.3 times. That leaves out the cases that we call unresolved and ten whose guests lay in another place, and no larger amount was compared. The functionals share these errors, so their spread is no bound on them. This method narrowly passed its lab check on crystals. r²SCAN (or PBEsol, for three with moments) was off by a factor of 1.32 on average, where our limit for passing is 1.35, against the measured residual resistivities of 21 crystals with 2 to 26% of vacancies or solutes. It gave 0.6 to 1.3 times the measured value, but 3.5 times for one nitride whose perfect crystal is unstable. It put in the right order all ten pairs that differ only in amount, and whose measured values differ by over 20%. None had interstitials or exchanged atoms, and none was of NiAl, TiN, Ru, Mo, Rh or Ir."], "members": [{"member": "2.9 for each 100 of all its sites, which is 6% of its N sites", "note": "Spin–orbit coupling, which these values lack, could matter for so weak a scatterer, as the cells have 5d atoms. We haven't sized it here, but in our other runs it raised some such defects' resistivities in other hosts by half or more.", "r²SCAN": 2.0, "PBEsol": 1.9, "LDA": 1.9}, {"member": "5.8 for each 100 of all its sites, which is 12% of its N sites", "note": "Spin–orbit coupling, which these values lack, could matter for so weak a scatterer, as the cells have 5d atoms. We haven't sized it here, but in our other runs it raised some such defects' resistivities in other hosts by half or more.", "r²SCAN": 3.4, "PBEsol": 3.4, "LDA": 3.3}, {"member": "12.0 for each 100 of all its sites, which is 24% of its N sites", "note": "Spin–orbit coupling, which these values lack, could matter for so weak a scatterer, as the cells have 5d atoms. We haven't sized it here, but in our other runs it raised some such defects' resistivities in other hosts by half or more.", "r²SCAN": 7.8, "PBEsol": 7.0, "LDA": 7.0}], "agreement": {"margin": 2.0, "all methods": {"on_each_member's_sign": {"agree": 2, "disagree": 0, "too_close_to_tell": 1}, "on_each_pair's_order": {"agree": 2, "disagree": 0, "too_close_to_tell": 1}}, "PBEsol against r²SCAN": {"on_each_member's_sign": {"agree": 2, "disagree": 0, "too_close_to_tell": 1}, "on_each_pair's_order": {"agree": 2, "disagree": 0, "too_close_to_tell": 1}, "mean_difference": -0.3, "mean_absolute_difference_as_percent_of_the_mean_size": 6.8, "mean_absolute_difference_in_changes_between_members_as_percent_of_their_mean_size": 13.8}, "LDA against r²SCAN": {"on_each_member's_sign": {"agree": 2, "disagree": 0, "too_close_to_tell": 1}, "on_each_pair's_order": {"agree": 2, "disagree": 0, "too_close_to_tell": 1}, "mean_difference": -0.333, "mean_absolute_difference_as_percent_of_the_mean_size": 7.6, "mean_absolute_difference_in_changes_between_members_as_percent_of_their_mean_size": 12.1}}}]}